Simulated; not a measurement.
{"formula": "Na2PmYTe4", "space_group": "P2/m", "property": "refractive index and optical absorption", "method": {"name": "r²SCAN+rVV10 by independent particles, moved to HSE06's gap, without excitons, local fields, phonons or spin–orbit coupling", "program": "our DFT code", "known_error": "We have no test with 4f electrons held in the core, and in our tests on 54 other crystals with direct gaps over 1.2 eV, it missed the refractive index measured below the gap by 3% on average."}, "notes": ["If p, d or f levels of Te form a band edge, spin–orbit coupling mixes them, which can brighten a weak or forbidden transition, though not one that parity forbids, and can shrink the spread between polarisations. The 4f electrons of Pm are held in the core, so every transition from or to them is missing, and the real crystal can absorb light below these onsets.", "The onsets share the error of HSE06's gap. In our tests on six semiconductors with 4f electrons in the core, HSE06's gap was narrower than the measured one, mostly an edge of absorption, by 0.35 eV on average and by up to 0.6.", "The remaining notes are on the crystal's structure and ground state.", "Pm is calculated as trivalent, with its 4f electrons held in the core, so their moment and levels are left out. Its PAW file is pslibrary's, regenerated with an added f projector that was set by agreement with VASP.", "The gap in r²SCAN+rVV10 is typically 20 to 30% too narrow, by our tests.", "With spin–orbit coupling a gap in r²SCAN+rVV10 is usually too narrow, so it needn't be nearer the real one than the gap without.", "The ground state's values with spin–orbit coupling are our DFT code's without it, plus the changes that VASP finds in r²SCAN, since our DFT code can't add it with our PAW files that hold 4f electrons in the core."], "caution": "Some of these results are doubtful; see the notes after them.", "structure": {"cell": {"a": 7.694, "b": 4.445, "c": 7.863, "beta": 109.04}, "sites": [["Na", "1a", 0, 0, 0], ["Na", "1e", 0.5, 0.5, 0], ["Pm", "1f", 0, 0.5, 0.5], ["Y", "1g", 0.5, 0, 0.5], ["Te", "2m", 0.2516, 0, 0.7402], ["Te", "2n", 0.2592, 0.5, 0.2628]], "relaxed_in": "r²SCAN+rVV10", "starting_structure": "a calculated one from the Alexandria database"}, "values": {"refractive_index_at_long_wavelengths": 2.63, "electronic_permittivity": 6.91, "refractive_index_at_589_nm": 3.0, "refractive_index_at_589_nm_by_polarisation": {"perpendicular to the ab plane": 2.78, "along a": 3.1, "along b": 3.1}, "birefringence_at_long_wavelengths": 0.169, "birefringence_at_589_nm": 0.319, "abbe_number": null, "onset_of_direct_absorption_at_1_per_μm_eV": 2.74, "onset_above_band_gap_eV": 0.99, "onset_of_direct_absorption_at_10_per_μm_eV": 2.83, "direct_absorption_at_589_nm_per_μm": 0.12, "efficiency_of_an_ideal_solar_cell_0.5_μm_thick_by_direct_absorption_percent": 8.0}, "ground_state": {"method": "r²SCAN+rVV10", "program": "our DFT code", "energy_above_hull_meV_per_atom": 2, "magnetic_order_without_4f_moments": "none"}, "notes_on_the_results": {"notes": ["Every transition is moved up by 0.34 eV, which makes the least direct gap 1.75 eV, as in HSE06. That is also its band gap.", "The transition across r²SCAN+rVV10's least direct gap, at Γ, is weak: its Kane energy 2|p|²/m is 0.04 eV, as a mean over polarisations. That is summed over the 2 transitions within about 0.03 eV of the lowest. The first transition at that point whose mean Kane energy is 1 eV or more lies 1.05 eV higher.", "Direct absorption that is under 1 per μm, but can still matter in a thick piece, begins at the least direct gap of 1.75 eV.", "Some polarisation reaches 1 per μm at 2.68 eV, and at 2.79 eV all of them do, a spread of 0.11 eV. The first polarisation lies along b and the last nearly perpendicular to the ab plane, 90° apart.", "Up to 9 eV, the mean ε₂, smoothed by 0.1 eV, has peaks of 15 at 3.1 eV and 11 at 5.2 eV.", "Light of 589 nm lies above the direct gap, so the index there is the real part of a complex one, which we haven't tested and which can change fast with the wavelength. The mean index rises by 0.4923 from 656 to 486 nm, for an Abbe number of 4.1, which doesn't count, since the crystal absorbs at or near those wavelengths.", "Sunlight (AM1.5G) offers 21.1 mA/cm² above the band gap of 1.75 eV, of which a film 500 nm thick on a mirror, with no reflection at its front, absorbs 6.2. With only the radiative loss of a perfect absorber with that gap, a film's efficiency would be 8.0%.", "Spin–orbit coupling, which is left out, narrows the least direct gap by an estimated 0.29 eV, and may move the onsets by as much. The absorption at 589 nm could then be much stronger.", "The remaining notes are on the crystal's structure and ground state.", "The ground state's band edges weren't searched for again with spin–orbit coupling, so its gap with that may be too wide."]}, "run_times": {"this_property": ["Our DFT code, HSE06 single point with band energies (8 atoms, 54 k-points, bands at 3 k-points): 58 s on 16 vCPUs (AMD EPYC).", "Our DFT code, r²SCAN+rVV10 single point with independent-particle optics (8 atoms, 60 k-points, 30-point k-mesh for the optics, 107 bands, k·p interpolation between the k-points): 71 s on 4 vCPUs (Intel Xeon).", "Our DFT code, r²SCAN+rVV10 single point with independent-particle optics (8 atoms, 60 k-points, 1 k-point for the optics, 24 empty bands): 32 s on 4 vCPUs (Intel Xeon).", "Together these used 22 vCPU-minutes."]}}